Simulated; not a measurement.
{"formula": "K3ZnFe2F9", "space_group": "C2", "property": "relaxed structure and formation energy", "method": {"name": "r²SCAN+U (U = 2.5 eV on Fe)", "program": "dft", "known_error": "On oxides and halides with a U in our tests, it missed measured formation enthalpies by 0.03 eV per atom and volumes by 1% on average. Its competing phases and elements may have used any of our builds. Put on one zero, their energies agreed within 0.13 meV per atom in nine of ten, but about one magnetic run in fifty ended in another state."}, "notes": ["A learned potential took the relaxation's first steps, and DFT finished it. No distortion of lower symmetry was looked for, except any that an order of spins or orbitals brings, so the crystal may be unstable against one.", "The hull is built from a list of measured and predicted phases of these elements, in the same method. Most of those were relaxed by a learned potential and then loosely by DFT, which in a few left the potential's cell as it was.", "The energies of the metals with a U, and of O₂, F₂ and Cl₂, each have a shift that is fitted to measured formation enthalpies.", "In our tests on fluorides of Cr and Co, the method favoured the metal's higher valence by about 0.2 eV per metal atom, which bears on the energy above the hull.", "A label such as K1 counts that element's sites, in the structure's order.", "The formation energy is relative to bcc K, hcp Zn, Fe's fitted energy and F₂'s fitted energy.", "Our list of phases has no other structure of this formula, so none was compared.", "In our tests on five chlorides and bromides, the gap in r²SCAN with a U was up to 1.5 eV too narrow. We have tested no fluoride, whose gap may be several eV too narrow.", "r²SCAN+U can choose the wrong magnetic order, or give one to a crystal that really has none.", "With a U, an order of the d orbitals can distort a crystal far more than it really does."], "caution": "Some of these results are doubtful; see the notes after them.", "structure": {"cell": {"a": 10.074, "b": 5.77, "c": 7.099, "beta": 90.69}, "sites": [["K", "2a", 0, 0, 0], ["K", "4c", 0.1658, 0.5078, 0.3346], ["Zn", "2b", 0, 0.0081, 0.5], ["Fe", "4c", 0.1673, 0.503, 0.8312], ["F", "2a", 0, 0.4954, 0], ["F", "4c", 0.084, 0.7661, 0.6656], ["F", "4c", 0.0854, 0.2629, 0.6616], ["F", "4c", 0.1613, 0.0116, 0.335], ["F", "4c", 0.2491, 0.7368, 0.0034]], "relaxed_in": "r²SCAN+U (U = 2.5 eV on Fe)", "before_relaxation": {"source": "a calculated one from the Alexandria database", "space_group": "P-3m1", "cell": {"a": 5.94, "c": 7.093}, "sites": [["K", "1a", 0, 0, 0], ["K", "2d", "1/3", "2/3", 0.3343], ["Zn", "1b", 0, 0, 0.5], ["Fe", "2d", "1/3", "2/3", 0.8324], ["F", "3e", 0.5, 0, 0], ["F", "6i", 0.1643, 0.8357, 0.6674]]}}, "values": {"formation_energy_eV_per_atom": -2.807, "energy_above_hull_meV_per_atom": 2, "band_gap_eV": 3.06, "gap_is_direct": false, "least_direct_gap_eV": 3.1, "density_g_per_cm3": 3.75, "volume_Å3_per_atom": 13.75, "magnetic_order": "antiferromagnetic", "kind_of_order_is_decided_in_this_method": true, "net_moment_μB_per_formula_unit": 0.0, "dimensions_of_bonding": 3, "is_polar": true, "nearest_neighbours_Å": {"Fe–F": 1.99, "Zn–F": 2.01, "K–F": 2.83}, "neighbours": {"K1 and K2": "12 F at 2.83 to 3.00 Å [KF₁₂ cuboctahedron]", "Zn": "6 F (4 at 2.01 and 2 at 2.05 Å) [ZnF₆ octahedron]", "Fe": "6 F at 1.99 to 2.10 Å [FeF₆ octahedron]", "F1 and F5": "2 Fe at 1.99 to 2.10 Å (176 to 178° apart) and 4 K at 2.83 to 3.00 Å", "F2, F3 and F4": "1 Zn at 2.01 to 2.05 Å, 1 Fe at 2.01 to 2.10 Å (Zn–F–Fe 177 to 178°) and 4 K at 2.84 to 2.98 Å"}, "shortest_distances_of_other_pairs_Å": {"K–Fe": 3.52, "K–Zn": 3.54}, "lowest_mixture_of_other_formulas": [{"formula": "KFeF3", "space_group": "C2/c", "share_of_atoms": 0.667, "formation_energy_eV_per_atom": -2.789, "structure_is_by_analogy": true}, {"formula": "KZnF3", "space_group": "Pm-3m", "share_of_atoms": 0.333, "formation_energy_eV_per_atom": -2.848}], "energy_above_that_mixture_meV_per_atom": 2}, "notes_on_the_results": {"notes": ["The crystal's relaxation began in space group P-3m1 with 15 atoms in the primitive cell, and didn't keep that symmetry.", "Through its 6 F, Zn shares corners with 6 Fe. Through its 6 F, Fe shares corners with 3 Zn and 3 Fe (Fe–F–Fe 176 to 178°). That count leaves out K.", "Occupations of the d shells' natural orbitals, out of 1 for each spin, with U = 2.5 eV on Fe: Fe, majority 1.00 × 3, 0.99 × 2 and minority 1.00, 0.10, 0.07, 0.03 × 2.", "The electrons with a U may settle in several states, and this is the lowest that a search found in this cell. The orbitals with a U have less symmetry than the starting structure, and the atoms were free to follow.", "The band gap is indirect, from the zone-boundary point k = (1, 0, −0.5) to Γ. The least direct gap lies at Γ. Here k is in the reciprocal axes of the conventional cell."]}, "run_times": {"relaxation_and_ground_state": ["The learned potential PET-OMat, first guess at the structure, which DFT may not use (15 atoms): 9 s on 4 vCPUs (AMD EPYC).", "r²SCAN+U single point (15 atoms, 4×4×4 k-mesh, spin-polarised): 28 s on 4 vCPUs (Intel Xeon).", "r²SCAN+U search for the lowest filling of the orbitals, 3 runs (15 atoms, 18 k-points, spin-polarised, light settings): 3.8 to 9.2 min each on 4 vCPUs (Intel Xeon), summing to 21 min.", "r²SCAN+U single point, 13 runs (15 atoms): from 14 s (48 k-points, light settings) to 2.6 min (4×4×4 k-mesh, spin-polarised) on 4 vCPUs (Intel Xeon), summing to 13 min.", "r²SCAN+U single point, 7 runs (30 atoms, spin-polarised, light settings): from 15 s to 35 s (both of those: 24 k-points) on 16 vCPUs (Intel Xeon), summing to 2.6 min.", "r²SCAN+U relaxation, 5 runs (15 atoms, spin-polarised): from 32 s (4×4×4 k-mesh, 10 steps) to 3.8 min (240 k-points, 6 steps) on 16 vCPUs, summing to 6.7 min.", "r²SCAN+U single point with band energies, 2 runs (15 atoms, 240 k-points, spin-polarised): 76 s (bands at 67 k-points) and 90 s (bands at 158 k-points) on 16 vCPUs (Intel Xeon).", "Together these used 5.5 vCPU-hours."]}}